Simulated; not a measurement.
{"formula": "Fe5CoRh2", "space_group": "I4/mmm", "property": "Bader charges", "method": {"name": "r²SCAN, with Bader's analysis of the density", "program": "our DFT code", "known_error": "In our tests on over 100 crystals, our DFT code's and VASP's mean charges of an element differed by 0.01 e in the median, and by about 0.3 e at most, in perchlorates, where our DFT code's match a calculation with all the electrons."}, "notes": ["Sites are numbered by element in the order of the structure's list, and are given only where an element's atoms differ by 0.05 e or more.", "A Bader charge is not an oxidation state: in a salt it's usually smaller, and in an alloy it also counts how the atoms share the space.", "Our own script averages the atoms' charges, and gives any maximum of the density on a bond between two like atoms of a non-metal or metalloid to those atoms.", "Electrons between the atoms, as in an electride, count as an atom's unless the density has a maximum there.", "The remaining notes are on the crystal's structure and ground state.", "r²SCAN puts the magnetic metals Cr, Fe and Co too low in energy beside many of their compounds, so one that has been made can seem unstable, most of all where that element is among its competing phases.", "r²SCAN can give a metal moments that are too large, or that the real one lacks, and can choose the wrong order."], "caution": "The crystal's structure or ground state is in some doubt; see the notes after the results.", "structure": {"cell": {"a": 4.124, "c": 11.74}, "sites": [["Fe", "2a", 0, 0, 0], ["Fe", "8g", 0, 0.5, 0.1186], ["Co", "2b", 0, 0, 0.5], ["Rh", "4e", 0, 0, 0.2507]], "relaxed_in": "r²SCAN", "starting_structure": "a calculated one from the Alexandria database"}, "values": {"mean_charges_e": {"Fe": 0.32, "Co": -0.22, "Rh": -0.7}, "charges_of_unlike_sites_e": {"Fe1": -0.02, "Fe2": 0.41}, "mean_basin_volumes_Å3": {"Fe": 11.0, "Co": 12.2, "Rh": 16.2}}, "ground_state": {"method": "r²SCAN", "program": "our DFT code", "energy_above_hull_meV_per_atom": 2, "magnetic_order": "ferromagnetic"}, "repeats": [{"of": "Bader's analysis", "report": ["The program critic2 divided VASP's r²SCAN density of our DFT code's structure among the atoms by Bader's method.", "Bader charges, in e, as each element's mean: Fe +0.32, Co −0.22 and Rh −0.69.", "Where an element's atoms differ, their charges by site are: Fe1 −0.03 and Fe2 +0.41."]}], "notes_on_the_results": {"notes": ["The remaining notes are on the crystal's structure and ground state.", "The ground state leaves out spin–orbit coupling, which is strong on Rh, and can change or remove the moments, and with them the order and any gap."]}, "run_times": {"this_property": ["Our DFT code, r²SCAN single point with Bader charges (8 atoms, 864 k-points, spin-polarised): 79 s on 4 vCPUs (AMD EPYC)."]}}